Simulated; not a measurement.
{"formula": "MgO", "space_group": "Fm-3m", "property": "relaxed structure and ground state", "method": {"name": "r²SCANh", "program": "dft", "in_general": "The crystal is relaxed with density functional theory in a plane-wave PAW code, using r²SCANh, a hybrid of r²SCAN with a tenth of exact exchange, with spin. DFT starts from a learned potential's guess (PET-MAD or PET-OMat) where that lies near the starting structure, and from the starting structure too where the guess goes far. A few collinear magnetic orders are tried wherever a moment survives, and the relaxation keeps the starting symmetry unless such an order lowers it. All this is at 0 K, for perfectly ordered crystals, without zero-point energy, spin–orbit coupling, a Hubbard U or long-range dispersion forces. Here r²SCAN relaxes each crystal first and searches its magnetic orders. r²SCANh then relaxes it again on a coarser k-mesh, and its energy is corrected to the usual mesh by the change that r²SCAN shows between the two. That leaves an error of about 2 meV per atom in an insulator, and up to 20 in a metal. Where both functionals give a crystal no moments and a gap of over 0.15 eV, and r²SCAN shows that the coarser mesh displaces its structure, that is corrected in the same way."}, "values": {"volume_Å3_per_atom": 9.21, "density_g_per_cm3": 3.63, "formation_energy_eV_per_atom": -2.991, "band_gap_eV": 6.64, "least_direct_gap_eV": 6.64, "magnetic_order": "none"}, "structure": {"cell": {"a": 4.192}, "sites": [["Mg", "4a", 0, 0, 0], ["O", "4b", 0.5, 0.5, 0.5]], "relaxed_in": "r²SCANh", "starting_structure": "a measured one from the Crystallography Open Database", "before_relaxation": {"space_group": "Fm-3m", "cell": {"a": 4.212}, "sites": [["Mg", "4a", 0, 0, 0], ["O", "4b", 0.5, 0.5, 0.5]]}}, "measured": ["Measured at 298 K: a = 4.212 Å (Fiquet et al., Physics and Chemistry of Minerals, 1999; COD 9006768). The relaxed volume is 1.4% smaller."], "notes_on_the_results": {"notes": ["Relaxed MgO: space group Fm-3m, 2 atoms in the primitive cell, 9.21 Å³ per atom, 3.63 g/cm³", "Neighbours: Mg has 6 O at 2.10 Å [MgO₆ octahedron]. O has 6 Mg at 2.10 Å. The shortest Mg–Mg distance is 2.96 Å.", "Formation energy: −2.991 eV per atom, from hcp Mg (space group P6_3/mmc) and O₂ molecules.", "Magnetism: no moments.", "r²SCAN had relaxed the crystal to 9.29 Å³ per atom.", "Band gap (r²SCANh): 6.64 eV, direct, at Γ. On this structure r²SCAN's gap is 5.77 eV, and direct."]}, "run_times": {"this_calculation": ["r²SCAN single point, 4 runs (2 atoms): from 1 s (8×8×8 k-mesh, spin-polarised) to 3 s (2,000 k-points) on 4 vCPUs (Intel Xeon), summing to 7 s.", "r²SCAN relaxation (2 atoms, 8×8×8 k-mesh, 4 steps): 2 s on 4 vCPUs (Intel Xeon).", "r²SCANh relaxation (2 atoms, 6×6×6 k-mesh, 4 steps): 6 s on 16 vCPUs (Intel Xeon).", "r²SCAN single point with band energies, 2 runs (2 atoms, 8×8×8 k-mesh): 1 s (bands at 108 k-points) and 1 s (bands at 2 k-points) on 4 vCPUs (Intel Xeon).", "r²SCANh single point (2 atoms, 7×7×7 k-mesh): 2 s on 16 vCPUs (Intel Xeon).", "Together these used 2.9 vCPU-minutes."]}}